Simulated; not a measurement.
{"formula": "Pr2MoB2O9", "space_group": "P-1", "property": "Bader charges", "method": {"name": "r²SCAN, with Bader's analysis of the density", "program": "our DFT code", "known_error": "In our tests on ten compounds of lanthanides with 4f in the core, our DFT code's charge on the lanthanide was 0.03 to 0.08 e higher than VASP's, and no other element's differed by more."}, "notes": ["Sites are numbered by element in the order of the structure's list, and are given only where an element's atoms differ by 0.05 e or more.", "A Bader charge is not an oxidation state: in a salt it's usually smaller, and in an alloy it also counts how the atoms share the space.", "Our own script averages the atoms' charges, and gives any maximum of the density on a bond between two like atoms of a non-metal or metalloid to those atoms.", "The remaining notes are on the crystal's structure and ground state.", "Pr is calculated as trivalent, with its 4f electrons held in the core, so their moment and levels are left out. Its PAW file is pslibrary's, regenerated with an added f projector that was set by agreement with VASP.", "Pr's filled 4f level can really lie above the anions' bands, and narrow the gap greatly.", "The gap in r²SCAN is usually too narrow, unless a real 4f level lies inside it."], "values": {"mean_charges_e": {"Pr": 2.34, "Mo": 2.74, "B": 2.42, "O": -1.36}, "charges_of_unlike_sites_e": {"O1": -1.56, "O2": -1.57, "O3": -1.65, "O4": -1.14, "O5": -1.56, "O6": -1.05, "O7": -1.05, "O8": -1.12, "O9": -1.57}, "mean_basin_volumes_Å3": {"Pr": 16.7, "Mo": 10.6, "B": 1.5, "O": 14.9}}, "structure": {"cell": {"a": 5.311, "b": 7.036, "c": 10.633, "alpha": 74.89, "beta": 76.24, "gamma": 73.38}, "sites": [["Pr", "2i", 0.1304, 0.4204, 0.3145], ["Pr", "2i", 0.3449, 0.2948, 0.9519], ["Mo", "2i", 0.4666, 0.7905, 0.4193], ["B", "2i", 0.0425, 0.9114, 0.1369], ["B", "2i", 0.2386, 0.7483, 0.8443], ["O", "2i", 0.0248, 0.7182, 0.1448], ["O", "2i", 0.0471, 0.6444, 0.8599], ["O", "2i", 0.1904, 0.9569, 0.8151], ["O", "2i", 0.1925, 0.3165, 0.5567], ["O", "2i", 0.2663, 0.9754, 0.0765], ["O", "2i", 0.2677, 0.7093, 0.5697], ["O", "2i", 0.3595, 0.0552, 0.378], ["O", "2i", 0.4211, 0.6729, 0.2993], ["O", "2i", 0.4897, 0.6366, 0.8656]], "relaxed_in": "r²SCAN", "starting_structure": "a measured one from the Crystallography Open Database"}, "ground_state": {"method": "r²SCAN", "program": "our DFT code", "energy_above_hull_meV_per_atom": 0, "magnetic_order_without_4f_moments": "none"}, "run_times": {"this_property": ["Our DFT code, r²SCAN single point with Bader charges (28 atoms, 120 k-points): 37 s on 16 vCPUs (AMD EPYC)."]}}